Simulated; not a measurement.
{"formula": "Cd2PaNpO8", "space_group": "Cmmm", "property": "band gap", "method": {"name": "HSE06, without phonons or spin–orbit coupling, but for the values that name the coupling", "program": "dft", "known_error": "In our three tests on gaps that end in an empty f level, HSE06 without spin–orbit coupling lay 0 to 1.1 eV above the measured optical gap."}, "notes": ["HSE06's band edges were sought on its k-mesh, at points where the ground state's bands lie at or near their edges, and where its own levels pointed to a narrower gap. So a place that symmetry doesn't fix is usually taken from those bands, and is only rough.", "The change that spin–orbit coupling makes to the gap is from HSE06 made self-consistent with it.", "Coordinates of k are in the reciprocal axes of the conventional cell.", "The remaining notes are on the crystal's structure and ground state.", "Few compounds of Pa have been made, so a missing competing phase is likelier than usual."], "structure": {"cell": {"a": 6.897, "b": 7.076, "c": 7.082}, "sites": [["Cd", "4k", 0, 0, 0.2485], ["Pa", "2b", 0.5, 0, 0], ["Np", "2c", 0.5, 0, 0.5], ["O", "4g", 0.2083, 0, 0], ["O", "4h", 0.2219, 0, 0.5], ["O", "8n", 0, 0.3199, 0.2693]], "relaxed_in": "r²SCAN", "starting_structure": "a calculated one from the Alexandria database"}, "values": {"band_gap_eV": 2.55, "gap_type": "indirect, but nearly direct", "valence_top_at": "near k = (0, 0.5, 0)", "conduction_bottom_at": "zone-boundary point k = (0, 1, 0)", "least_direct_gap_eV": 2.57, "least_direct_gap_at": "zone-boundary point k = (0, 1, 0)", "band_gap_with_spin_orbit_eV": 2.26, "gap_type_with_spin_orbit": "indirect", "least_direct_gap_with_spin_orbit_eV": 2.3}, "ground_state": {"method": "r²SCAN", "program": "dft", "energy_above_hull_meV_per_atom": 56, "band_gap_eV": 0.97, "band_gap_with_spin_orbit_eV": 0.82, "magnetic_order": "none"}, "notes_on_the_results": {"notes": ["The coupling changes the ground state's gap by at most a third, and on average narrows its direct gaps by under a third of the least one, so the bands are taken not to be inverted by it."]}, "run_times": {"this_property": ["HSE06 single point with band energies, 2 runs (12 atoms): 49 s (72 k-points, bands at 3 k-points) and 2.8 min (108 k-points, bands at 4 k-points) on 16 vCPUs.", "HSE06+SOC single point with band energies (12 atoms, 72 k-points, bands at 2 k-points): 7.3 min on 16 vCPUs (AMD EPYC).", "Together these used 2.9 vCPU-hours."]}}